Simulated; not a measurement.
{"formula": "GdCu6", "space_group": "Pnma", "property": "magnetic ground state among collinear orders", "method": {"name": "r²SCAN", "program": "dft", "known_error": "On compounds whose moments are Gd's in our tests, it told rightly whether a magnet has a net moment or is an antiferromagnet in 74 of 88, and gave a net moment to 14 of the 68 antiferromagnets. Its competing phases and elements may have used any of our builds. Put on one zero, their energies agreed within 0.13 meV per atom in nine of ten, but about one magnetic run in fifty ended in another state."}, "notes": ["The moments are spins alone, and a site's is that within a sphere whose radius is about 0.4 of its atom's shortest bond.", "r²SCAN can choose the wrong magnetic order in a metal."], "caution": "Some of these results are doubtful; see the notes after them.", "structure": {"cell": {"a": 7.963, "b": 4.965, "c": 9.99}, "sites": [["Gd", "4c", 0.2406, 0.25, 0.0645], ["Cu", "4c", 0.0975, 0.25, 0.5162], ["Cu", "4c", 0.183, 0.25, 0.7542], ["Cu", "4c", 0.3538, 0.25, 0.3573], ["Cu", "4c", 0.4397, 0.25, 0.5945], ["Cu", "8d", 0.0656, 0.0053, 0.3083]], "relaxed_in": "r²SCAN", "starting_structure": "a calculated one from the Materials Project"}, "values": {"magnetic_order": "antiferromagnetic", "kind_of_order_is_decided_in_this_method": false, "net_moment_μB_per_formula_unit": 0.0, "site_moments_μB": {"Gd": [7.06, -7.06]}, "list_of_orders": [{"order": "the ground state's order (spins opposed in all of the Gd–Gd pairs at 4.74 Å, none at 4.99 Å, half at 5.44 Å and half at 7.44 Å)", "energy_meV_per_magnetic_atom": -8.1}, {"order": "spins opposed in half of the Gd–Gd pairs at 4.74 Å, half at 4.99 Å, none at 5.44 Å and all at 7.44 Å", "energy_meV_per_magnetic_atom": -6.6}, {"order": "spins opposed in all of the Gd–Gd pairs at 4.74 Å, all at 4.99 Å, all at 5.44 Å and all at 7.44 Å", "energy_meV_per_magnetic_atom": -6.0}, {"order": "spins opposed in half of the Gd–Gd pairs at 4.74 Å, half at 4.99 Å, none at 5.44 Å and none at 7.44 Å", "energy_meV_per_magnetic_atom": -5.0}, {"order": "parallel spins", "energy_meV_per_magnetic_atom": 0}]}, "measured": ["The measured magnetic order is antiferromagnetic, at 2 K, by neutron diffraction, on a powder (Devishvili, thesis, 2010).", "A real order can be non-collinear, or repeat over a longer distance than any of the few arrangements that are calculated."], "ground_state": {"method": "r²SCAN", "program": "dft", "energy_above_hull_meV_per_atom": 15}, "notes_on_the_results": {"notes": ["By their coarse meshes of k-points, the list's energies can be several meV off.", "The magnetic order is undecided, since the lowest states are too close to rank with confidence. One of them has a net moment of 3.6 μB per formula unit, and the values are for another. Spins are opposed in all of the Gd–Gd pairs at 4.74 Å and in none at 4.96 Å.", "This is the lowest state found from 12 collinear starts. The list's distances and energies, per Gd, are from rougher runs with fewer k-points, on the structure relaxed from parallel spins. With the full k-points, and relaxed only where that promised a gain, this state lies 6.6 meV per Gd below parallel spins. Relaxing this order promised next to no gain, so its structure is the one to which the parallel start relaxed. The list leaves out further states, from −4.9 up."]}}